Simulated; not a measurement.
{"formula": "Ta3N5", "space_group": "Cmcm", "property": "the gap in a hybrid whose exact exchange follows the crystal's screening at every distance", "method": {"name": "a range-separated dielectric-dependent hybrid, starting from the crystal as relaxed in r²SCAN", "program": "dft", "run_in": "DD-RSH-CAM with spin–orbit coupling", "in_general": "DD-RSH-CAM (Chen et al., 2018, Phys. Rev. Materials 2, 073803) has full exact exchange at short range, and at long range a share 1/ε∞, by r²SCAN. Elements beyond Ni bring spin–orbit coupling, except beside some lanthanides. Zero-point motion is omitted. On 37 semiconductors without O or Cu, at measured cells, its mean error was 0.16 eV, and plain HSE06's 0.22. Many oxides' gaps are 0.5 to 1 eV too wide. The DFT code gives the permittivity, the screening and the levels. Our own scripts fit the range, and find the band edges, taking levels between the k-mesh's points from a like hybrid of shorter range.", "caveats": ["Where a band edge is made of d levels whose shell isn't full, DD-RSH-CAM's gap can be far too wide: by 1 to 3 eV in the monoxides from MnO to NiO (Liu et al., 2020, J. Phys.: Condens. Matter 32, 015502). In our tests it is 0.7 eV too wide in TiO₂, whose shell is empty, and in LiCoO₂, whose cobalt has no moment, it is 6.5 eV where HSE06 gives 4.2."]}, "notes": ["The DFT code calculated the crystal as relaxed in r²SCAN, with no atom moved, and made its orbitals self-consistent in the dielectric-dependent hybrid DD-RSH-CAM. Here its share of exact exchange falls from 100% at short range to 10.6% at long range, and the rest is PBE's. The share is half way down when two electrons are 0.35 Å apart.", "Where a band edge is made of d levels whose shell isn't full, DD-RSH-CAM's gap can be far too wide: by 1 to 3 eV in the monoxides from MnO to NiO (Liu et al., 2020, J. Phys.: Condens. Matter 32, 015502). In our tests it is 0.7 eV too wide in TiO₂, whose shell is empty, and in LiCoO₂, whose cobalt has no moment, it is 6.5 eV where HSE06 gives 4.2."], "structure": {"cell": {"a": 3.873, "b": 10.261, "c": 10.296}, "sites": [["Ta", "4c", 0, 0.1968, 0.25], ["Ta", "8f", 0, 0.1333, 0.56], ["N", "4c", 0, 0.763, 0.25], ["N", "8f", 0, 0.047, 0.1188], ["N", "8f", 0, 0.3079, 0.0741]], "relaxed_in": "r²SCAN", "starting_structure": "a measured one from the Crystallography Open Database"}, "values": {"band_gap_by_DD-RSH-CAM_in_eV": 2.36, "excess_of_the_least_direct_gap_over_the_band_gap_by_DD-RSH-CAM_in_eV": 0.22, "electronic_permittivity_by_r²SCAN": 9.44, "inverse_range_of_the_screening_in_Å⁻¹": 1.38}, "notes_on_the_results": {"notes": ["The share at long range is the inverse of the electronic permittivity, which by perturbation theory in r²SCAN is 9.44, the mean of the principal values 9.08, 9.61 and 9.62.", "The inverse range, μ = 1.38 Å⁻¹, is fitted to the screening, as calculated at 860 wavevectors in the random-phase approximation on r²SCAN's bands.", "Band gap in DD-RSH-CAM, with spin–orbit coupling: 2.36 eV, indirect, from a point near k = (0.29, 0, 0) to the zone-boundary point k = (0, 1, 0). The least direct gap is 2.58 eV, at a point near k = (0, 0.5, 0). Without the coupling the band gap is 2.34 eV. The change that the coupling makes was found on a coarser k-mesh. Here k is in the reciprocal axes of the conventional cell."]}, "run_times": {"this_calculation": ["r²SCAN DFPT permittivity and Born charges with their ground state (16 atoms, 80 k-points, 448-point k-mesh for the field's response in a reduced basis): 2.2 min on 16 vCPUs (AMD EPYC).", "RPA@r²SCAN dielectric matrix at one q-point with its ground state (16 atoms, 3 k-points, 853 empty bands, 150 eV screening cutoff): 9 s on 16 vCPUs (AMD EPYC).", "DD-RSH-CAM single point, 2 runs (16 atoms): 32 s (81 k-points) and 52 s (48 k-points) on 16 vCPUs.", "DD-RSH-CAM's screened stand-in single point with band energies, 2 runs (16 atoms): 66 s (48 k-points, bands at 5 k-points) and 4.0 min (81 k-points, bands at 10 k-points) on 16 vCPUs (AMD EPYC).", "r²SCAN+SOC single point with band energies (16 atoms, 30 k-points, with a search for the band edges over many further k-points): 1.9 min on 16 vCPUs (AMD EPYC).", "DD-RSH-CAM+SOC single point (16 atoms, 48 k-points): 7.8 min on 16 vCPUs (AMD EPYC).", "DD-RSH-CAM's screened stand-in+SOC single point with band energies (16 atoms, 48 k-points, bands at 2 k-points): 2.5 min on 32 vCPUs (AMD EPYC).", "Together these used 6.3 vCPU-hours."]}}